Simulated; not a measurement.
{"step": "CHNH* → CNH* + H*", "face": "Rh(111)", "about": "Part of a network of reactions for the thermal atomic layer deposition of Rh on itself. The slab was cut from the crystal at rev-vdW-DF2's lattice (a = 3.811 Å), and is 6.6 Å thick, with its lowest 50% of atoms held. In rev-vdW-DF2's tests of this slab with Cl, CO and an adatom, a finer k-mesh than the energies' moved an energy of adsorption by up to 0.01 eV (0.6%), a wider cell (where the site was the same) by 0.04 eV (2.1%), and more held layers by 0.06 eV (3.0%), where the percentages are of those energies' mean size. The clean slab has no moment in rev-vdW-DF2, but r²SCAN+rVV10 has a magnetic state that is 3 meV an atom lower, which isn't used.", "method": "Plane-wave PAW DFT in our DFT code. rev-vdW-DF2 made the structures and vibrations, from starts that learned potentials proposed, and r²SCAN+rVV10, optB88-vdW and RPBE are single points on those structures. optB88-vdW is close kin to rev-vdW-DF2, so their agreement shows little, and RPBE has no dispersion, so it binds large fragments too weakly. A star marks what is adsorbed. Each fragment is alone in its cell on a clean face, where a film that grows is crowded and rough. Energies are electronic, with no zero-point energy unless they say so. The slab is Rh64, with its lowest 32 atoms held, in a cell of 1.01 nm² by 22.5 Å, with a dipole correction. Its k-mesh is 2×2 shifted for structures and 3×3 shifted for energies, which are extrapolated from a Gaussian smearing of 0.2 eV. Each energy had a search for lower electronic states. rev-vdW-DF2's also tested for a magnet, and the other methods have spin only where it found one. Wavenumbers are with the slab held still, so by the reduced mass the stretch of a bond to one of its atoms is too low, by up to about half where that atom is much the lighter. Reactants and products are each at their lowest found, and apart, from runs that aren't among those timed here. Atoms count as bonded within 1.22 times the sum of their covalent radii plus 0.1 Å, and hollows of different stacking aren't told apart.", "search": "The learned potential PET-MAD began 18 scans and 40 guesses with the bonds half made, and refined the lowest, which it also tried at 24 other places. Another learned potential climbed from 32 copies of the lowest tops. DFT tried 3 of the lowest paths, and a lower one may exist. Moves between sites and conformers are taken to be faster than the step. One calculator jumped between all these structures, which is the likely cause of any warning on its trajectory's energy.", "known_errors": ["Against 15 barriers of small molecules on Ru, Rh, Ir and NiAl, derived from measurements (three are those of functionals that match molecular beams, one of them RPBE), the mean absolute error was 0.41 eV (46% of the mean size) in rev-vdW-DF2, 0.50 (55%) in r²SCAN+rVV10, 0.35 (39%) in optB88-vdW and 0.16 (18%) in RPBE. On average rev-vdW-DF2 put the 7 from the gas 0.56 eV (77%) too low, the 5 splittings on the surface 0.29 eV (31%) too low and the 3 recombinations 0.28 eV (22%) too high. In rev-vdW-DF2, 29 differences between them of over 0.2 eV (0.87 on average) were 58% off, and 86% had the right sign. So rev-vdW-DF2 missed our pass mark (0.2 eV and 25%, with differences under 50% off and 85% right in sign). RPBE met it. Trends between faces are barely tested. No measured case had a halogen, a precursor or a large ligand, or was on Mo or a silicide.", "A random 162 steps were searched again on PET-MAD alone, about three times as hard and from another seed. In rev-vdW-DF2 its top was over 0.1 eV lower (about 14% of a typical barrier) in 24, and that much higher in 11. Only 10 of the lower ones were converged saddles that lead to the products, and those were at most 0.5 eV lower.", "As a test of the program alone, VASP made r²SCAN+rVV10 single points on the same structures for 1099 steps of smaller fragments without spin. Its barriers differed from our DFT code's by a mean 0.004 eV (0.6% of their mean size), and by at most 0.03."], "outcome": "The top is a saddle that was converged on DFT's forces, with a negative curvature along its mode. DFT relaxations from its two sides gave the structures before and after it. Those could stop at 0.05 eV/Å, so either may be a shelf and no true minimum.", "top_above_the_reactants_eV": {"rev-vdW-DF2": 0.79, "r²SCAN+rVV10": 0.77, "optB88-vdW": 0.83, "RPBE": 0.73, "range": "0.10 eV, 13% of their mean size (0.06 eV without RPBE)"}, "reaction_energy_eV": {"rev-vdW-DF2": 0.01, "r²SCAN+rVV10": 0.01, "optB88-vdW": 0.02, "RPBE": -0.14, "range": "0.16 eV, of values near zero (0.01 eV without RPBE)", "signs": "too near zero to tell"}, "rates": {"about": "By transition-state theory, at kT/h over the highest in free energy of the top and the two sides, with no tunnelling, diffusion or count of equivalent paths. Where two fragments meet, a constant is per site, and is to be multiplied by both coverages. The adsorbate's atoms vibrate harmonically on a rigid slab, with imaginary modes and those under 50 cm⁻¹ raised to that, which understates the entropy of what is loosely bound.", "°C": [200, 300, 400], "forward": {"rev-vdW-DF2_zero_point_change_to_the_top_eV": -0.17, "rev-vdW-DF2_prefactor_over_the_top_at_300_°C_per_s": "1.7e+13", "log10_rate_constant_per_s": {"rev-vdW-DF2": [6.5, 7.7, 8.6], "r²SCAN+rVV10": [6.7, 8.0, 8.8], "optB88-vdW": [6.1, 7.4, 8.3], "RPBE": [7.1, 8.2, 9.0], "range": [1.0, 0.8, 0.7], "range_without_RPBE": [0.6, 0.6, 0.5]}}, "backward": {"rev-vdW-DF2_zero_point_change_to_the_top_eV": 0.03, "rev-vdW-DF2_prefactor_over_the_top_at_300_°C_per_s": "1.4e+12", "log10_rate_constant_per_s": {"rev-vdW-DF2": [3.4, 4.9, 6.0], "r²SCAN+rVV10": [3.7, 5.2, 6.2], "optB88-vdW": [3.1, 4.7, 5.8], "RPBE": [2.5, 4.2, 5.3], "range": [1.2, 1.0, 0.9], "range_without_RPBE": [0.6, 0.5, 0.4]}}}, "in_rev-vdW-DF2": {"apart": {"CHNH*": "C to 2 Rh; N to 2 Rh", "CNH*": "C to 3 Rh", "H*": "H to 3 Rh"}, "along_the_path": {"before": {"eV_against_the_top_on_the_structures_mesh": -0.79, "parting_C1–H2_Å": 1.1, "bonded": "C to 2 Rh; N to 2 Rh"}, "top": {"eV_against_the_top_on_the_structures_mesh": 0.0, "parting_C1–H2_Å": 1.42, "bonded": "C to 3 Rh; H to 1 Rh; N to 1 Rh"}, "after": {"eV_against_the_top_on_the_structures_mesh": -0.77, "parting_C1–H2_Å": 3.18, "bonded": "C to 3 Rh; H to 3 Rh; N to 1 Rh"}}, "at_the_top": {"bonds_to_the_slab_Å": {"C1–Rh(s)": [2.0, 2.05, 2.14], "H2–Rh(s)": [1.67], "N3–Rh(s)": [2.21]}, "own_bonds_Å": {"C1–N3": 1.31, "N3–H4": 1.03}, "bader_charge_e": -0.33, "bader_charges_e": {"C1": 0.31, "H2": 0.02, "N3": -1.05, "H4": 0.39}, "work_function_eV": {"clean": 5.43, "with_it": 5.13}, "d_band_centre_of_the_bonded_atoms_when_clean_eV": -1.77, "largest_move_of_a_slab_atom_Å": 0.11, "wavenumbers_cm-1": "603i 178 222 306 391 473 638 672 1005 1374 1743 3334", "structure_Å": "C1 0.00 0.00 1.38; H2 0.20 1.36 1.73; N3 -0.83 -0.63 2.17; H4 -1.43 -0.06 2.79; Rh(s) -1.48 -0.82 0.07; Rh(s) 1.31 -0.80 0.10; Rh(s) -0.08 1.60 0.10"}}, "run_times": ["a search for a fragment's poses with the learned potential PET-MAD (68 atoms): 174 s on 16 vCPUs (AMD EPYC).", "a search for a step's saddles with the learned potential PET-MAD (68 atoms): 1,037 s on 16 vCPUs (AMD EPYC).", "rev-vdW-DF2 search for a saddle and its ends in our DFT code, with the learned potential PET-MAD choosing the steps, 2 runs (68 atoms): 650 to 789 s each on 16 vCPUs (AMD EPYC).", "rev-vdW-DF2 relaxation of a slab in our DFT code (64 atoms): 27 s on 16 vCPUs (AMD EPYC).", "rev-vdW-DF2 single point on a slab in our DFT code, with a search for lower electronic states, 3 runs (64 to 68 atoms): 21 to 368 s each on 16 vCPUs (AMD EPYC).", "r²SCAN+rVV10 single point on a slab in our DFT code, with a search for lower electronic states, 2 runs (64 to 68 atoms): 103 to 148 s each on 16 vCPUs (AMD EPYC).", "optB88-vdW single point on a slab in our DFT code, with a search for lower electronic states, 2 runs (64 to 68 atoms): 43 to 48 s each on 16 vCPUs (AMD EPYC).", "RPBE single point on a slab in our DFT code, with a search for lower electronic states, 2 runs (64 to 68 atoms): 26 to 50 s each on 16 vCPUs (AMD EPYC).", "searches for saddles and their ends with a learned potential, and not DFT (68 atoms): 38 s on one shared H100.", "rev-vdW-DF2 force constants of an adsorbate by finite differences in our DFT code (68 atoms): 395 s on 16 vCPUs (AMD EPYC)."]}